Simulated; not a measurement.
{"formula": "Ba2Pd4GeSb3", "space_group": "P-4m2", "property": "Mössbauer parameters", "of": {"nucleus": "121Sb"}, "method": {"name": "r²SCAN", "program": "dft", "known_error": "In our tests its isomer shifts missed 16 measured ones by 0.5 mm/s on average, and its quadrupole couplings missed 83 measured ones of various elements, three of them Sb's, by 10% in the median."}, "notes": ["The parameters are for atoms at rest. Velocities are for the γ ray of 37.13 keV. The coupling is eQVzz, for the ground level's tabulated quadrupole moment Q of −543 mb (Stone, IAEA, INDC(NDS)-0833, 2021). A site's number counts its element's sites in the structure's order.", "The isomer shift is against InSb, from the density at the nucleus by a straight line that is fitted to the measured shifts of 16 sites. In our tests that line put InSb itself at +0.47 mm/s, and not at zero. How well it ranks similar crystals hasn't been tested.", "Spin–orbit coupling is left out, which can move the gradients at and beside Sb. In our tests it moved some heavy elements' by next to nothing, and Bi's in Bi₂Se₃ by over half."], "structure": {"cell": {"a": 4.701, "c": 10.726}, "sites": [["Ba", "2g", 0, 0.5, 0.2516], ["Pd", "1a", 0, 0, 0], ["Pd", "1b", 0.5, 0.5, 0], ["Pd", "2g", 0, 0.5, 0.6172], ["Ge", "1c", 0.5, 0.5, 0.5], ["Sb", "1d", 0, 0, 0.5], ["Sb", "2g", 0, 0.5, 0.874]], "relaxed_in": "r²SCAN", "starting_structure": "a calculated one from the Alexandria database"}, "values": {"sites": {"Sb1": {"isomer_shift_mm_per_s": 0.34, "quadrupole_coupling_mm_per_s": 8.15, "Vzz_1e21_V_per_m2": -18.6, "asymmetry": 0, "Vzz_axis": "along c"}, "Sb2": {"isomer_shift_mm_per_s": 0.93, "quadrupole_coupling_mm_per_s": -2.75, "Vzz_1e21_V_per_m2": 6.28, "asymmetry": 0.37, "Vzz_axis": "along c (towards a neighbouring Pd)"}}, "mean_isomer_shift_mm_per_s": 0.73}, "ground_state": {"method": "r²SCAN", "program": "dft", "energy_above_hull_meV_per_atom": 16, "magnetic_order": "none"}, "notes_on_the_results": {"notes": ["By Löwdin's projections, Sb1's valence shell holds 1.55 s and 3.37 p electrons, of which the p orbital along the axis of Vzz holds 1.25 electrons, and the two across it 1.06 each on average; Sb2's valence shell holds 1.54 s and 3.50 p electrons, of which the p orbital along the axis of Vzz holds 1.13 electrons, and the two across it 1.19 each on average. These counts move charge from anions to cations, so they compare only between sites with like neighbours, and to about 0.03 electron. In our tests an imbalance of under 0.2 electron followed the gradient poorly. In a few test crystals an s electron was worth about −19 mm/s of shift, and a p electron +1."]}, "run_times": {"this_property": ["r²SCAN single point with electric field gradients (10 atoms, 1,620 k-points): 40 s on 16 vCPUs (AMD EPYC).", "r²SCAN single point with electric field gradients (10 atoms, 768 k-points): 54 s on 4 vCPUs (AMD EPYC).", "r²SCAN single point (10 atoms, 384 k-points): 53 s on 4 vCPUs (AMD EPYC).", "Together these used 18 vCPU-minutes."]}}